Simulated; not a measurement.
{"formula": "Li2PaSbO6", "space_group": "R-3", "property": "band gap", "method": {"name": "HSE06, without phonons or spin–orbit coupling, but for the values that name the coupling", "program": "dft", "known_error": "In our three tests on gaps that end in an empty f level, HSE06 without spin–orbit coupling lay 0 to 1.1 eV above the measured optical gap."}, "notes": ["The change that spin–orbit coupling makes to the gap is from HSE06 made self-consistent with it.", "Coordinates of k are in the reciprocal axes of the conventional cell.", "The remaining notes are on the crystal's structure and ground state.", "Few compounds of Pa have been made, so a missing competing phase is likelier than usual."], "values": {"band_gap_eV": 4.85, "gap_type": "indirect", "valence_top_at": "zone-boundary point k = (0.5, 0, 0.5)", "conduction_bottom_at": "zone-boundary point k = (0, 0, 1.5)", "least_direct_gap_eV": 5.04, "least_direct_gap_at": "zone-boundary point k = (0.5, 0, 0.5)", "band_gap_with_spin_orbit_eV": 4.77, "least_direct_gap_with_spin_orbit_eV": 4.91}, "structure": {"cell": {"a": 5.217, "c": 15.005}, "sites": [["Li", "6c", 0, 0, 0.2091], ["Pa", "3a", 0, 0, 0], ["Sb", "3b", 0, 0, 0.5], ["O", "18f", 0.0075, 0.3673, 0.2419]], "relaxed_in": "r²SCAN", "starting_structure": "a calculated one from the Alexandria database"}, "ground_state": {"method": "r²SCAN", "program": "dft", "energy_above_hull_meV_per_atom": 19, "band_gap_eV": 3.51, "band_gap_with_spin_orbit_eV": 3.34, "magnetic_order": "none"}, "run_times": {"this_property": ["HSE06 single point with band energies, 2 runs (10 atoms, 50 k-points): 21 s (bands at 1 k-point) and 41 s (bands at 4 k-points) on 16 vCPUs (Intel Xeon).", "HSE06+SOC single point with band energies (10 atoms, 50 k-points, bands at 1 k-point): 1.7 min on 16 vCPUs (Intel Xeon).", "Together these used 44 vCPU-minutes."]}}